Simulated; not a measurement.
{"formula": "Rb3Ag2NiCl9", "space_group": "P-3m1", "property": "orbital make-up of the electronic states", "method": {"name": "r²SCAN+U+rVV10 (U = 2.4 eV on Ni), with Löwdin's projections of the states", "program": "our DFT code", "known_error": "In our tests on eleven compounds of Cr to Ni, VASP's U, which acts on other orbitals than our DFT code's, gave the d states 1 to 9 points more of the valence edge, in one made the lowest empty state another band's, and moved the d states' centre up by up to 0.4 eV and the anion's p down by up to 0.6 in the five where those were compared, while another choice of orbitals often changes a share by 10 to 60% of itself."}, "notes": ["Our DFT code projects the states on free atoms' orbitals, made orthogonal by Löwdin's method, and our own script averages over energy, so counts and shares are approximate.", "A shell's centre is the mean energy of the middle 80% of its filled states, over all its element's atoms, and its marks are the means around their 10% and 90% points. Its count includes its share of the bonds, so a formally empty shell has one too.", "Energies are from the Fermi level, and states are counted down to −12 eV, or −17 for Rb 4p and Cl 3p. A shell may have gaps between its marks, so its centre is a mean and needn't be a level. Weight in a distant band can pull a mark far out, and the centre too.", "The U lowers the filled states of the shell that it acts on and raises the empty ones, so these figures depend on its size.", "Densities of states are of both spins, and are converged to about 5%, except beside narrow peaks and in dips. Those at the Fermi level are averaged over about 0.1 eV, so beside a steep edge they take in its tail.", "The empty d shell of Rb isn't projected on, though those of Ca, Sr and Ba are. So the other atoms' figures take in part of that weight, and can read up to about a fifth higher than they would beside one of those three.", "The rest of the states lies in shells that aren't named, such as most elements' outer s, or in no orbital, as between the atoms. Most metals' empty p shells aren't projected on, so their neighbours' counts and shares take in part of that weight.", "These states are calculated without spin–orbit coupling, which would split Rb 4p.", "The remaining notes are on the crystal's structure and ground state.", "r²SCAN+U+rVV10 can choose the wrong magnetic order, or give one to a crystal that really has none."], "caution": "The crystal's structure or ground state is in some doubt; see the notes after the results.", "values": {"filled_shells": {"Rb 4p": {"electrons_per_atom": 6.0, "centre_eV": -9.38, "lower_mark_eV": -9.4, "upper_mark_eV": -9.3}, "Ag 4d": {"electrons_per_atom": 9.5, "centre_eV": -3.54, "lower_mark_eV": -5.0, "upper_mark_eV": -1.5}, "Ni 3d": {"electrons_per_atom": 8.3, "centre_eV": -3.78, "lower_mark_eV": -5.7, "upper_mark_eV": -1.8}, "Cl 3p": {"electrons_per_atom": 5.6, "centre_eV": -2.34, "lower_mark_eV": -4.7, "upper_mark_eV": -1.1}}, "states_at_the_fermi_level_per_eV_per_atom": 0.25, "mean_states_per_eV_per_atom_in_ranges_from_the_fermi_level": {"−1.5 to 0 eV": 0.65, "−0.3 to 0 eV": 0.17, "0 to 0.3 eV": 0.28, "0 to 1.5 eV": 0.089}, "shares_at_the_fermi_level_percent": {"Cl 3p": 61, "Ag 4d": 33, "Ni 3d": 3, "the rest": 3}, "states_at_the_fermi_level_per_eV_per_atom_of_its_element": {"Ag 4d": 0.63, "Ni 3d": 0.11, "Cl 3p": 0.25}}, "structure": {"cell": {"a": 7.04, "c": 8.64}, "sites": [["Rb", "1a", 0, 0, 0], ["Rb", "2d", "1/3", "2/3", 0.3371], ["Ag", "2d", "1/3", "2/3", 0.8283], ["Ni", "1b", 0, 0, 0.5], ["Cl", "3e", 0.5, 0, 0], ["Cl", "6i", 0.1598, 0.8402, 0.66]], "relaxed_in": "r²SCAN+U+rVV10 (U = 2.4 eV on Ni)", "starting_structure": "a calculated one from the Alexandria database"}, "ground_state": {"method": "r²SCAN+U+rVV10", "program": "our DFT code", "energy_above_hull_meV_per_atom": 32, "magnetic_order": "antiferromagnetic"}, "notes_on_the_results": {"notes": ["Within 1.5 eV of the Fermi level the density of states, per eV and atom and averaged over about 0.1 eV, is highest (1.94) at the lower end of that range. Within 1.5 eV of the Fermi level it is lowest (0.000) at +1.25 eV.", "The remaining notes are on the crystal's structure and ground state.", "The electrons with a U may settle in several states, and this is the lowest that a search found in this cell.", "The ground state's Fermi level lies about 0.5 eV below a gap of about 1.6 eV, with 4 holes between them for every 30 atoms.", "The crystal comes out as a metal with its U, which suits insulators: a U favours moments, and an order of charges or orbitals that would open a gap can be missed."]}, "run_times": {"this_property": ["Our DFT code, r²SCAN+U+rVV10 single point with density of states (30 atoms, 108 k-points, 484-point k-mesh for the density of states, spin-polarised): 5.5 min on 16 vCPUs (Intel Xeon)."]}}